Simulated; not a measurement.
{"formula": "CaGe(PO4)2", "space_group": "C2/c", "property": "Bader charges", "method": {"name": "r²SCAN, with Bader's analysis of the density", "program": "our DFT code", "known_error": "In our tests on over 100 crystals, our DFT code's and VASP's mean charges of an element differed by 0.01 e in the median, and by about 0.3 e at most, in perchlorates, where our DFT code's match a calculation with all the electrons."}, "notes": ["Sites are numbered by element in the order of the structure's list, and are given only where an element's atoms differ by 0.05 e or more.", "A Bader charge is not an oxidation state: in a salt it's usually smaller, and in an alloy it also counts how the atoms share the space.", "Our own script averages the atoms' charges, and gives any maximum of the density on a bond between two like atoms of a non-metal or metalloid to those atoms.", "The remaining notes are on the crystal's structure and ground state.", "The gap in r²SCAN is typically 20 to 30% too narrow, by our tests."], "structure": {"cell": {"a": 15.698, "b": 5.083, "c": 7.779, "beta": 116.88}, "sites": [["Ca", "4e", 0, 0.6704, 0.25], ["Ge", "4c", 0.25, 0.25, 0], ["P", "8f", 0.1423, 0.2366, 0.256], ["O", "8f", 0.0444, 0.2775, 0.0924], ["O", "8f", 0.1433, 0.0293, 0.858], ["O", "8f", 0.161, 0.4663, 0.4025], ["O", "8f", 0.2259, 0.2292, 0.2069]], "relaxed_in": "r²SCAN", "starting_structure": "a measured one from the Crystallography Open Database"}, "values": {"mean_charges_e": {"Ca": 1.7, "Ge": 2.69, "P": 3.89, "O": -1.52}, "charges_of_unlike_sites_e": {"O1": -1.57, "O2": -1.51, "O3": -1.51, "O4": -1.5}, "mean_basin_volumes_Å3": {"Ca": 12.4, "Ge": 5.8, "P": 2.8, "O": 14.3}}, "ground_state": {"method": "r²SCAN", "program": "our DFT code", "energy_above_hull_meV_per_atom": 0, "magnetic_order": "none"}, "run_times": {"this_property": ["Our DFT code, r²SCAN single point with Bader charges (24 atoms, 135 k-points): 12 s on 16 vCPUs (AMD EPYC)."]}}